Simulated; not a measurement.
{"formula": "Sr4Ca5Mg2", "space_group": "P2/m", "property": "relaxed structure and formation energy", "method": {"name": "r²SCAN", "program": "dft", "known_error": "On alloys and other crystals with few anions or none in our tests, it missed measured formation enthalpies by 0.05 eV per atom and volumes by 1.5% on average. Its competing phases and elements may have used any of our builds. Put on one zero, their energies agreed within 0.13 meV per atom in nine of ten, but about one magnetic run in fifty ended in another state."}, "notes": ["The states at the Fermi level are averaged over about 0.1 eV.", "A label such as Sr1 counts that element's sites, in the structure's order."], "structure": {"cell": {"a": 9.777, "b": 4.049, "c": 12.399, "beta": 93.15}, "sites": [["Sr", "2m", 0.2597, 0, 0.5522], ["Sr", "2m", 0.3373, 0, 0.1292], ["Ca", "1b", 0, 0.5, 0], ["Ca", "2n", 0.0605, 0.5, 0.3103], ["Ca", "2n", 0.3089, 0.5, 0.8349], ["Mg", "2n", 0.4411, 0.5, 0.3657]], "relaxed_in": "r²SCAN", "before_relaxation": {"source": "a calculated one from the Alexandria database", "space_group": "P2/m", "cell": {"a": 9.607, "b": 4.024, "c": 12.388, "beta": 93.75}, "sites": [["Sr", "2m", 0.2552, 0, 0.5539], ["Sr", "2m", 0.3365, 0, 0.1285], ["Ca", "1b", 0, 0.5, 0], ["Ca", "2n", 0.0628, 0.5, 0.3079], ["Ca", "2n", 0.3086, 0.5, 0.8353], ["Mg", "2n", 0.4399, 0.5, 0.3665]]}}, "values": {"formation_energy_eV_per_atom": null, "cohesive_energy_eV_per_atom": 1.87, "band_gap_eV": 0.0, "states_at_fermi_level_per_eV_per_atom": 0.7, "unenhanced_sommerfeld_coefficient_mJ_per_K2_per_mol_of_atoms": 1.64, "density_g_per_cm3": 2.03, "volume_Å3_per_atom": 44.56, "magnetic_order": "antiferromagnetic", "kind_of_order_is_decided_in_this_method": true, "net_moment_μB_per_formula_unit": 0.0, "dimensions_of_bonding": 3, "is_polar": false, "nearest_neighbours_Å": {"Mg–Mg": 3.46, "Ca–Mg": 3.58, "Sr–Mg": 3.61, "Ca–Ca": 3.74}, "neighbours": {"Sr1": "4 Mg (2 at 3.61 and 2 at 3.66 Å), 6 Ca (2 at 4.03, 2 at 4.05 and 2 at 4.17 Å) and 2 Sr at 4.05 Å", "Sr2": "2 Mg at 3.66 Å, 8 Ca at 4.01 to 4.17 Å and 3 Sr (2 at 4.05 and 1 at 4.64 Å)", "Ca1": "6 Ca (2 at 3.74, 2 at 3.86 and 2 at 4.05 Å) and 4 Sr at 4.12 Å", "Ca2": "1 Mg at 3.75 Å, 4 Ca (1 at 3.86, 1 at 3.95 and 2 at 4.05 Å) and 6 Sr (2 at 4.03, 2 at 4.14 and 2 at 4.17 Å)", "Ca3": "1 Mg at 3.58 Å, 4 Ca (1 at 3.74, 1 at 3.95 and 2 at 4.05 Å) and 6 Sr (2 at 4.01, 2 at 4.05 and 2 at 4.17 Å)", "Mg": "1 Mg at 3.46 Å, 2 Ca at 3.58 and 3.75 Å and 6 Sr (2 at 3.61 and 4 at 3.66 Å)"}, "energy_above_hull_meV_per_atom": null}, "notes_on_the_results": {"notes": ["A learned potential took the first steps in at least one of the crystal's relaxations, and DFT finished the one that gave this structure. No distortion of lower symmetry was looked for, except any that an order of spins or orbitals brings, so the crystal may be unstable against one.", "The energy above the hull has no value, since the competing phases weren't searched for spins that no one atom holds, which could lower them too. Nor were the elements, so the formation energy, which such spins could change by much of its size, has no value either.", "The spin density's absolute value adds up to 3.83 μB per formula unit, and the moments within atomic spheres, without their signs, to 0.15. Before it's relaxed, this state lies 8.2 meV per atom below the one without spin. Another pattern of the spins is too close in energy to rank, so the pattern is in doubt, and with it the bands near the Fermi level. DFT often gives a metal weak moments that the real one lacks, so this one's may not be real."]}, "run_times": {"relaxation_and_ground_state": ["The learned potential PET-MAD, first guess at the structure, which DFT may not use (11 atoms): 14 s on 4 vCPUs (Intel Xeon).", "r²SCAN single point, 4 runs (11 atoms): from 9 s (90 k-points, light settings) to 59 s (20 k-points, spin-polarised) on 4 vCPUs (AMD EPYC), summing to 2.2 min.", "r²SCAN single point, 8 runs (spin-polarised, light settings): from 17 s to 76 s (both of those: 11 atoms, 72 k-points) on 16 vCPUs, summing to 4.8 min.", "r²SCAN relaxation, 3 runs (11 atoms): from 16 s (180 k-points, 5 steps) to 1.9 min (84 k-points, spin-polarised, 9 steps) on 16 vCPUs (AMD EPYC), summing to 2.6 min.", "r²SCAN single point, 26 runs: from 19 s (11 atoms, 48 k-points, light settings) to 24 min (11 atoms, 180 k-points, spin-polarised) on 4 vCPUs (Intel Xeon), summing to 2.0 h.", "r²SCAN relaxation (11 atoms, 192 k-points, spin-polarised, 4 steps): 13 min on 16 vCPUs (Intel Xeon).", "r²SCAN single point with band energies (11 atoms, 192 k-points, bands at 159 k-points, spin-polarised): 7.9 min on 16 vCPUs (Intel Xeon).", "Together these used 16 vCPU-hours."]}}